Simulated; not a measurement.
{"formula": "MnIr3Al2", "space_group": "P4/mmm", "property": "orbital make-up of the electronic states", "method": {"name": "r²SCAN, with Löwdin's projections of the states", "program": "our DFT code", "known_error": "In our tests on 61 crystals, our DFT code and VASP agreed within 0.05 eV on a centre and 1 point on a share nine times in ten, but another choice of orbitals often changes a share by 10 to 60% of itself, and typically moves a centre by 0.1 eV, or by 0.3 for an early metal's d and 0.7 for a metal's p."}, "notes": ["Our DFT code projects the states on free atoms' orbitals, made orthogonal by Löwdin's method, and our own script averages over energy, so counts and shares are approximate.", "A shell's centre is the mean energy of the middle 80% of its filled states, over all its element's atoms, and its marks are the means around their 10% and 90% points. Its count includes its share of the bonds, so a formally empty shell has one too.", "Energies are from the Fermi level, and states are counted down to −12 eV, or −17 for Al 3p. A shell may have gaps between its marks, so its centre is a mean and needn't be a level. Weight in a distant band can pull a mark far out, and the centre too.", "Densities of states are of both spins, and are converged to about 5%, except beside narrow peaks and in dips. Those at the Fermi level are averaged over about 0.1 eV, so beside a steep edge they take in its tail.", "The rest of the states lies in shells that aren't named, such as most elements' outer s, or in no orbital, as between the atoms. Most metals' empty p shells aren't projected on, so their neighbours' counts and shares take in part of that weight.", "These states are calculated without spin–orbit coupling, which would split Ir 5d.", "The remaining notes are on the crystal's structure and ground state.", "r²SCAN can give a metal moments that are too large, or that the real one lacks, and can choose the wrong order."], "caution": "The crystal's structure or ground state is in some doubt; see the notes after the results.", "structure": {"cell": {"a": 3.009, "c": 9.052}, "sites": [["Mn", "1a", 0, 0, 0], ["Ir", "1d", 0.5, 0.5, 0.5], ["Ir", "2h", 0.5, 0.5, 0.175], ["Al", "2g", 0, 0, 0.3324]], "relaxed_in": "r²SCAN", "starting_structure": "a calculated one from the Alexandria database"}, "values": {"filled_shells": {"Mn 3d": {"electrons_per_atom": 5.5, "centre_eV": -2.82, "lower_mark_eV": -5.1, "upper_mark_eV": -0.8}, "Ir 5d": {"electrons_per_atom": 8.2, "centre_eV": -3.41, "lower_mark_eV": -5.9, "upper_mark_eV": -1.3}, "Al 3p": {"electrons_per_atom": 2.2, "centre_eV": -4.99, "lower_mark_eV": -8.6, "upper_mark_eV": -1.6}}, "states_at_the_fermi_level_per_eV_per_atom": 0.21, "mean_states_per_eV_per_atom_in_ranges_from_the_fermi_level": {"−1.5 to 0 eV": 0.54, "−0.3 to 0 eV": 0.24, "0 to 0.3 eV": 0.2, "0 to 1.5 eV": 0.35}, "shares_at_the_fermi_level_percent": {"Ir 5d": 59, "Mn 3d": 17, "Al 3p": 12, "the rest": 13}, "states_at_the_fermi_level_per_eV_per_atom_of_its_element": {"Mn 3d": 0.21, "Ir 5d": 0.25, "Al 3p": 0.073}}, "ground_state": {"method": "r²SCAN", "program": "our DFT code", "energy_above_hull_meV_per_atom": 15, "magnetic_order": "antiferromagnetic"}, "notes_on_the_results": {"notes": ["Within 1.5 eV of the Fermi level the density of states, per eV and atom and averaged over about 0.1 eV, is highest (0.88) at −1.30 eV. Within 1.5 eV of the Fermi level it is lowest (0.16) at +0.45 eV.", "The remaining notes are on the crystal's structure and ground state.", "The crystal lies 15 meV per atom above another structure of this formula, one built by analogy with a form of MnNi₃Al₂, in space group P-3m1.", "A non-collinear magnetic order, of which none was calculated, is likely to be lower."]}, "run_times": {"this_property": ["Our DFT code, r²SCAN single point with density of states (12 atoms, 432 k-points, 1,936-point k-mesh for the density of states, spin-polarised): 1.7 min on 16 vCPUs (Intel Xeon)."]}}